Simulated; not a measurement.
{"formula": "Cd", "space_group": "P6_3/mmc", "property": "relaxed structure and ground state", "method": {"name": "B3LYP", "program": "dft", "in_general": "The crystal is relaxed with density functional theory in a plane-wave PAW code, using B3LYP, a hybrid functional that was fitted to molecules, with a fifth of exact exchange, with spin. DFT starts from a learned potential's guess (PET-MAD or PET-OMat) where that lies near the starting structure, and from the starting structure too where the guess goes far. A few collinear magnetic orders are tried wherever a moment survives, and the relaxation keeps the starting symmetry unless such an order lowers it. All this is at 0 K, for perfectly ordered crystals, without zero-point energy, spin–orbit coupling, a Hubbard U or long-range dispersion forces. Here r²SCAN relaxes each crystal first and searches its magnetic orders. B3LYP then relaxes it again on a coarser k-mesh, and its energy is corrected to the usual mesh by the change that r²SCAN shows between the two. In HSE06, where we tested it, that leaves an error of about 2 meV per atom in an insulator, and up to 20 in a metal. Where both functionals give a crystal no moments and a gap of over 0.15 eV, and r²SCAN shows that the coarser mesh displaces its structure, that is corrected in the same way."}, "notes": ["B3LYP began from r²SCAN's result, and ran on a coarser k-mesh. Its energy is corrected to the usual mesh by the change that r²SCAN shows between the two, which in a metal leaves it uncertain by 5 to 20 meV per atom."], "structure": {"cell": {"a": 3.044, "c": 6.108}, "sites": [["Cd", "2c", "1/3", "2/3", 0.25]], "relaxed_in": "B3LYP", "starting_structure": "a measured one from the Crystallography Open Database", "before_relaxation": {"space_group": "P6_3/mmc", "cell": {"a": 2.979, "c": 5.618}, "sites": [["Cd", "2c", "1/3", "2/3", 0.25]]}}, "values": {"volume_Å3_per_atom": 24.51, "density_g_per_cm3": 7.62, "formation_energy_eV_per_atom": 0.0, "band_gap_eV": 0.0, "magnetic_order": "none"}, "measured": ["Measured at an unlisted temperature: a = 2.979 Å and c = 5.618 Å (Wyckoff, Crystal Structures, volume 1, 1963; COD 9008490). The relaxed volume is 13.5% larger."], "notes_on_the_results": {"notes": ["Relaxed Cd: space group P6_3/mmc, 2 atoms in the primitive cell, 24.51 Å³ per atom, 7.62 g/cm³", "Neighbours: Cd has 12 Cd (6 at 3.04 and 6 at 3.52 Å) [anticuboctahedron].", "Formation energy: 0.000 eV per atom, from hcp Cd (space group P6_3/mmc).", "Magnetism: no moments. No lower state with moments came from a search in r²SCAN.", "r²SCAN had relaxed the crystal to 22.12 Å³ per atom.", "Band gap (B3LYP): none, so it is a metal."]}, "run_times": {"this_calculation": ["r²SCAN single point, 5 runs (2 atoms): from 2 s (1,183 k-points) to 10 s (1,372 k-points, spin-polarised, light settings) on 4 vCPUs, summing to 22 s.", "r²SCAN relaxation, 2 runs (2 atoms, 9 steps): 37 s (2,601 k-points) and 58 s (5,819 k-points) on 4 vCPUs (Intel Xeon).", "B3LYP relaxation (2 atoms, 1,183 k-points, 7 steps): 1.9 min on 16 vCPUs (AMD EPYC).", "Together these used 39 vCPU-minutes."]}}